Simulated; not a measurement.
{"property": "core-level binding energies and their shifts (XPS)", "surface": "Si(100)-(2×1), with one OH and one H on each dimer, and every OH on the same side of the row", "species": "What this step leaves on the surface.", "step": "First ligand exchange, on Si(100)-(2×1), with one OH and one H on each dimer, and every OH on the same side of the row: GaMe₃ binds at O–H and loses Me as CH₄", "equation": "O–H* + GaMe₃ → O–GaMe₂* + CH₄", "notation": "A star marks what is bound to the surface. Me is methyl.", "molecules": ["GaMe₃, trimethylgallium (TMGa)", "CH₄, methane"], "structure_from": "r²SCAN+rVV10 in our DFT code relaxed it, after a search with a learned potential. In that functional the step's energy is -1.68 eV, where a negative one is downhill. That doesn't show that the step occurs, and the product may have lower forms.", "series": ["Core levels after a step on several surfaces: GaMe₃ binds at X–H and loses Me as CH₄, changing the surface", "Core levels after a step on Si(100)-(2×1), with one OH and one H on each dimer, and every OH on the same side of the row: MMe₃ binds at O–H and loses Me as CH₄, changing the central atom M", "Core levels after a step on Si(100)-(2×1), with one OH and one H on each dimer, and every OH on the same side of the row: GaMe₃ loses one Me after another, the first as it arrives from the gas, changing the number of ligands already lost"], "slab": "The slab was cut from the bulk crystal, with 7 atomic layers and an H-capped back. The lowest 2 layers and their H are held. The best arrangements from annealing with the learned potential PET-MAD-S were at most 0.01 eV lower in DFT. Here its cell has 56 Si, 4 O, 29 H, Ga and 2 C in all, on 1.18 nm², which makes 0.85 of the added species per nm². The clean face is metastable, as a rearranged form of a slab of 84 atoms lies about 0.8 eV lower in r²SCAN+rVV10.", "definition": "A binding energy is the energy that takes one electron out of that atom's core shell, with the other electrons relaxed and the nuclei held, as in the main line of an X-ray photoelectron spectrum (XPS). It counts from the clean face's vacuum level, with the substrate's own lines held where they are on the clean face, as spectra are aligned in practice. A measured spectrum counts from the sample's Fermi level, and so lies several eV lower, so it's the distances between the lines here, the substrate's included, that compare with one. A shift is this line less the other, so that a positive one is a higher binding energy. Its initial-state part is the change in the depth of the shell's Kohn–Sham level without a hole, and its final-state part is the rest, which is negative where the hole is better screened. Satellites, multiplets and vibrations are left out.", "method": "Plane-wave PAW DFT in VASP 6.6.1, in r²SCAN, HSE06 and PBEsol, all on that one structure, with a cutoff of 450 eV, real-space projectors, Gaussian smearing of 0.05 eV, a shifted 2×2 mesh, and the Coulomb kernel cut off across the vacuum. The PAW files are Si_GW, O, H, Ga_d and C. Each energy is the difference of two self-consistent total energies, with and without the hole (ΔSCF). The hole is spherical and has no spin, and the rest of the core is frozen. The runs have no spin. The electron leaves the slab. Our own classical correction turns the thin slab, with a hole in every cell, into a thick solid with one hole. It treats the hole as a charge in a layered dielectric (after Komsa and Pasquarello, Phys. Rev. Lett. 110, 095505, 2013), whose permittivity is the slab's own answer to a field in r²SCAN. With a hole the bands' fillings are held, with few or no empty bands, so VASP's warnings of too few bands and of their order are expected. The energy is minimised until a step gains under 3 meV, or for at most 16 steps (twice, if those still gain over 30), in PBEsol from the ground state's orbitals, and then in each other functional from the last one's. That aims at the state which grows out of the ground state, though where the hole pulls an empty level down, electrons can drift into it. HSE06 took one point of that mesh, plus r²SCAN's change from there to the whole mesh. Charges are Bader's, from critic2, and count the hole's own. They're only a rough guide to a shift, since a hole makes its atom's basin swell, and the border between two atoms of one element moves easily. So a species' gain of Bader electrons overstates what the hole draws from the slab, most of all where its atom is bonded to the surface. A bond here is a distance within about 0.4 Å of the sum of two covalent radii.", "scale": "The calculation gives only differences, so each functional is made to match one measured line of each element, which no shift depends on: Ga 2p3/2 at 1116.4 eV from the Fermi level in gallium (as given by the X-Ray Data Booklet), with HSE06 made to match r²SCAN on GaMe3 gas instead; C 1s at 290.84 eV in CH4 gas (as given by Wang and Chong, 2025); O 1s at 539.9 eV in H2O gas (as given by Ozaki et al., 2016); Si 2p3/2 at 107.1 eV in SiH4 gas (our estimate from the 107.3 eV that Ozaki et al., 2016 give for Si 2p, which we take for the doublet's centre). ", "known_errors": "Our lab check was on bare and ended faces of Si, Ge, diamond and SiC, small organic molecules on Si and Ge, and bare III–V faces. r²SCAN missed 31 measured shifts between two lines of one element in one sample by 0.12 eV on average, or 25% of their mean size (HSE06 by 0.12 eV and PBEsol by 0.14 eV), and by 0.6 at most, and had the right sign in 24 of the 25 of 0.2 eV or more. It missed 6 distances between lines of unlike elements by 0.17 eV on average, or 0.06% (HSE06 by 0.16 eV and PBEsol by 0.24 eV), and by 0.3 at most. In a change of those from one species or surface to another it missed by 0.23 eV, or 25% of the changes' mean size. That met our own marks. It had no case like this one, with such a species on this sort of substrate, so these values' errors may be larger. The scale of Ga is set in a metallic crystal, and carries over to other materials less well. On such scales r²SCAN's binding energies of gases were off from measurements by -0.1 to +0.1 eV for Sn, -1.2 to -0.3 eV for Ti, -1.1 to -0.3 eV for Cr, +0.3 to +0.4 eV for Fe and +0.2 to +0.9 eV for Co (at most 0.3%), and no other element was tested. A distance between such a line and another element's has that error too, and shifts between like compounds should be surer. On the molecules by which we chose the PAW files, r²SCAN's shifts differed on average from those of all-electron PySCF, whose whole core relaxes, by 0.04 eV for Ga (2%; 4 molecules; 0.29 eV in the final-state part alone), 0.05 eV for C (1%; 10 molecules; 0.03 eV in the final-state part alone), 0.03 eV for O (2%; 8 molecules; 0.05 eV in the final-state part alone) and 0.18 eV for Si (7%; 6 molecules; 0.11 eV in the final-state part alone). In tests on a few insulators and semiconductors, a line moved by 0.03 eV on average and 0.16 at most with the holes twice as far apart, at the same coverage (21 holes, in PBEsol); by 0.03 eV on average and 0.10 at most with a thicker slab (9 holes, in PBEsol); by 0.01 eV on average and 0.08 at most with a finer k-mesh (15 holes, in PBEsol); by 0.03 eV on average and 0.13 at most with a cutoff of 600 eV and exact projectors (9 holes, in r²SCAN). No shift of a surface species from a free molecule was checked against measurements, and such a one also has the error of the face's vacuum level. The lines are for this coverage, and include the field of the species in the other cells. In three PBEsol tests outside metals, a quarter of the coverage moved a line by 0.14 to 0.37 eV, or 14 to 27% of the species' change to the vacuum level. A line also depends on its structure: bonds 0.02 Å shorter moved one molecule's Hf 4f by 0.22 eV.", "substrate": {"about": "Its own lines are of a hole on one atom near the clean slab's middle, which is only 6 Å under its outermost atoms, moved by their initial-state shifts to the mean of that element's atoms there.", "binding_energy_eV": {"Si 2p3/2": {"r²SCAN": 103.57, "HSE06": 103.68, "PBEsol": 103.71}}, "standard_deviation_of_those_atoms'_levels_in_r²SCAN_eV": {"Si": 0.15}, "electronic_permittivity_in_the_slab's_middle_in_r²SCAN": 11.2, "change_of_the_vacuum_level_from_the_clean_face's_in_r²SCAN_eV": -0.06}, "lines": [{"line": "Ga 2p3/2", "atom": "Ga1", "which_is": "Ga in C2H6Ga, bonded to 2 C, and to 2 O of the surface", "atoms_like_it_with_itself": 1, "bond_lengths_ang": {"C": [1.94, 1.95], "surface O": [1.86, 2.25]}, "height_over_the_clean_face's_outermost_heavy_atom_ang": 1.2, "binding_energy_eV": {"r²SCAN": 1121.86, "HSE06": 1121.89, "PBEsol": 1121.71}, "shifts": [{"from": "free GaMe3's Ga bonded to 3 C", "eV": {"r²SCAN": -1.3, "HSE06": -1.27, "PBEsol": -1.36}, "initial-state_part_in_r²SCAN_eV": -0.06, "final-state_part_in_r²SCAN_eV": -1.24}], "in_r²SCAN": {"bader_charge_without_and_with_the_hole_e": [1.48, 1.79], "species'_gain_of_bader_electrons_with_the_hole": 0.24, "correction_for_the_hole's_images_already_included_eV": 3.02}}, {"line": "C 1s", "atom": "C2", "which_is": "C in C2H6Ga, bonded to 3 H and Ga", "atoms_like_it_with_itself": 2, "bond_lengths_ang": {"H": [1.09, 1.09, 1.09], "Ga": [1.94]}, "height_over_the_clean_face's_outermost_heavy_atom_ang": 1.7, "binding_energy_eV": {"r²SCAN": 288.33, "HSE06": 288.36, "PBEsol": 288.4}, "shifts": [{"from": "free GaMe3's C bonded to 3 H and Ga", "eV": {"r²SCAN": -1.25, "HSE06": -1.23, "PBEsol": -1.27}, "initial-state_part_in_r²SCAN_eV": 0.05, "final-state_part_in_r²SCAN_eV": -1.3}], "in_r²SCAN": {"bader_charge_without_and_with_the_hole_e": [-0.35, -1.19], "species'_gain_of_bader_electrons_with_the_hole": 0.12, "range_of_the_like_atoms'_initial-state_shifts_from_this_one_eV": [0.0, 0.05], "correction_for_the_hole's_images_already_included_eV": 3.12}}, {"line": "O 1s", "atom": "O3", "which_is": "surface O bonded to H and Si, and to Ga of the species", "atoms_like_it_with_itself": 1, "bond_lengths_ang": {"H": [0.96], "Si": [1.71], "species Ga": [2.25]}, "height_over_the_clean_face's_outermost_heavy_atom_ang": -0.1, "binding_energy_eV": {"r²SCAN": 537.4, "HSE06": 537.38, "PBEsol": 537.33}, "in_r²SCAN": {"bader_charge_without_and_with_the_hole_e": [-1.47, -0.9], "correction_for_the_hole's_images_already_included_eV": 2.71}}, {"line": "O 1s", "atom": "O4", "which_is": "surface O bonded to Si, and to Ga of the species", "atoms_like_it_with_itself": 1, "bond_lengths_ang": {"Si": [1.61], "species Ga": [1.86]}, "height_over_the_clean_face's_outermost_heavy_atom_ang": 0.0, "binding_energy_eV": {"r²SCAN": 534.62, "HSE06": 534.56, "PBEsol": 534.71}, "in_r²SCAN": {"bader_charge_without_and_with_the_hole_e": [-1.5, -0.88], "correction_for_the_hole's_images_already_included_eV": 2.71}}], "agreement_of_the_functionals": {"shifts_whose_sign_they_agree_on": 2, "shifts_whose_sign_they_disagree_on": 0, "their_mean_span": "0.07 eV, or 5% of the shifts' mean size"}, "clean_face's_top_atoms'_binding_energies_in_r²SCAN_eV": ["O bonded to H and Si, 0.0 Å deep: 536.60"], "structure": {"about": "In Å, with z along the outward normal. The atoms with lines are numbered, and the rest of the species and the slab's nearest atoms follow.", "cell_ang": [[10.872, 0.0, 0.0], [0.0, 10.872, 0.0], [0.0, 0.0, 24.0]], "atoms": ["Ga1 0.00 0.00 0.00", "C2 -1.16 1.49 0.46", "O3 1.41 1.22 -1.26", "O4 -0.89 -1.11 -1.19", "H -0.65 2.26 1.03", "H -2.01 1.14 1.05", "H -1.55 1.93 -0.45", "C 1.38 -0.99 0.95", "H 0.94 -1.65 1.69", "H 1.95 -1.61 0.25", "H 2.08 -0.33 1.46", "H 1.93 1.81 -0.70", "Si -0.59 -1.68 -2.67", "Si 2.06 0.93 -2.82", "H -1.26 4.36 -1.33", "H -3.99 1.62 -1.33", "H 1.50 -3.83 -1.35", "H 4.15 -1.08 -1.34", "Si 0.30 0.02 -4.05", "Si 1.10 -3.44 -2.73", "Si 3.81 -0.74 -2.76", "Si -2.39 -2.64 -3.90", "Si 3.02 2.78 -3.93", "H -3.37 -3.57 -0.66"]}, "run_times": ["the ground state of a slab in VASP, in PBEsol and then r²SCAN, with its answer to a field (92 atoms): 631 s on 16 vCPUs (AMD EPYC).", "the ground state of a slab in VASP, in PBEsol and then r²SCAN and then HSE06 (92 atoms): 457 s on 16 vCPUs (Intel Xeon).", "a core hole of a slab in VASP, in PBEsol and then r²SCAN, 4 runs (92 atoms): 297 to 388 s each on 16 vCPUs (AMD EPYC, Intel Xeon).", "a core hole of a slab in VASP, in PBEsol and then r²SCAN and then HSE06, 4 runs (92 atoms): 312 to 407 s each on 16 vCPUs (AMD EPYC)."]}